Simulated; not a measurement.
{"formula": "LiGaO2", "space_group": "Pna2_1", "property": "relaxed structure and ground state", "method": {"name": "r²SCAN+rVV10", "program": "dft", "in_general": "The crystal is relaxed with density functional theory in a plane-wave PAW code, using r²SCAN+rVV10, with spin. That is r²SCAN, a meta-GGA functional, with the nonlocal rVV10 term for dispersion forces. DFT starts from a learned potential's guess (PET-MAD or PET-OMat) where that lies near the starting structure, and from the starting structure too where the guess goes far. A few collinear magnetic orders are tried wherever a moment survives, and the relaxation keeps the starting symmetry unless such an order lowers it. All this is at 0 K, for perfectly ordered crystals, without zero-point energy, spin–orbit coupling or a Hubbard U."}, "values": {"volume_Å3_per_atom": 10.6, "density_g_per_cm3": 4.25, "formation_energy_eV_per_atom": -2.25, "cohesive_energy_eV_per_atom": 4.84, "band_gap_eV": 3.94, "least_direct_gap_eV": 3.94, "magnetic_order": "none"}, "structure": {"cell": {"a": 5.379, "b": 6.324, "c": 4.986}, "sites": [["Li", "4a", 0.0819, 0.1243, 0], ["Ga", "4a", 0.0835, 0.6261, -0.0042], ["O", "4a", 0.0708, 0.614, 0.6247], ["O", "4a", 0.09, 0.1366, 0.6062]], "relaxed_in": "r²SCAN+rVV10", "starting_structure": "a measured one from the Crystallography Open Database", "before_relaxation": {"space_group": "Pna2_1", "cell": {"a": 5.395, "b": 6.367, "c": 5.005}, "sites": [["Li", "4a", 0.082, 0.128, 0], ["Ga", "4a", 0.0823, 0.6263, 0.01], ["O", "4a", 0.0682, 0.6117, 0.6405], ["O", "4a", 0.0931, 0.1376, 0.6163]]}}, "measured": ["Measured at an unlisted temperature: a = 5.395 Å, b = 6.367 Å and c = 5.005 Å (Inorganic Materials (USSR) 37, 281, 2001; COD 1526802). The relaxed volume is 1.4% smaller. In the measured cell, the relaxed fractional coordinates put every atom within 0.06 Å of its measured place."], "notes_on_the_results": {"notes": ["Relaxed LiGaO₂: space group Pna2_1, 16 atoms in the primitive cell, 10.60 Å³ per atom, 4.25 g/cm³", "Neighbours: Li has 4 O (1 at 1.95, 1 at 1.96 and 2 at 1.97 Å) [LiO₄ tetrahedron, angles 107 to 115°]. Ga has 4 O (1 at 1.84 and 3 at 1.85 Å) [GaO₄ tetrahedron]. O1 has 2 Ga at 1.85 Å and 2 Li at 1.95 and 1.97 Å. O2 has 2 Ga at 1.84 and 1.85 Å and 2 Li at 1.96 and 1.97 Å. The shortest Li–Ga distance is 3.06 Å, Li–Li 3.08 Å and Ga–Ga 3.09 Å.", "Formation energy: −2.250 eV per atom, from bcc Li (space group Im-3m), α-Ga (space group Cmce) and O₂ molecules.", "Magnetism: no moments survive from a start with parallel spins.", "Band gap (r²SCAN+rVV10): 3.94 eV, direct, at Γ."]}, "run_times": {"this_calculation": ["r²SCAN+rVV10 single point, 2 runs (16 atoms): 26 s (240 k-points) and 32 s (54 k-points, spin-polarised) on 4 vCPUs (AMD EPYC).", "r²SCAN+rVV10 relaxation (16 atoms, 54 k-points, 5 steps): 15 s on 16 vCPUs (AMD EPYC).", "r²SCAN+rVV10 single point with band energies (16 atoms, 54 k-points, bands at 93 k-points): 13 s on 16 vCPUs (AMD EPYC).", "r²SCAN+rVV10 single point with band energies (16 atoms, 54 k-points, bands at 4 k-points): 13 s on 4 vCPUs (AMD EPYC).", "Together these used 12 vCPU-minutes."]}}